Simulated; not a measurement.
{"formula": "ZnAlF5", "space_group": "Immm", "property": "refractive index and optical absorption", "method": {"name": "r²SCAN by independent particles, moved to HSE06's gap, without excitons, local fields, phonons or spin–orbit coupling", "program": "dft", "known_error": "In our tests on 54 crystals with direct gaps over 1.2 eV, it missed the refractive index measured below the gap by 3% on average, while Abbe numbers were about a quarter too high, and absorption near the edge was often only half the measured."}, "notes": ["The onsets rest on HSE06's gap, which is too narrow in such halides, and leave out excitons, which lower a real edge and so take back part of that error. In our tests on five, that gap lay from 1.5 eV under the measured edge of absorption to 0.3 above it.", "The remaining notes are on the crystal's structure and ground state.", "The gap of a halide in r²SCAN is typically 25 to 35% too narrow, by our tests."], "values": {"refractive_index_at_long_wavelengths": 1.42, "electronic_permittivity": 2.01, "refractive_index_at_589_nm": 1.42, "refractive_index_at_589_nm_by_polarisation": {"along a": 1.43, "along b": 1.41, "along c": 1.42}, "birefringence_at_long_wavelengths": 0.019, "birefringence_at_589_nm": 0.02, "abbe_number": 110, "onset_of_direct_absorption_at_1_per_μm_eV": 8.54, "onset_above_band_gap_eV": 0.57, "onset_of_direct_absorption_at_10_per_μm_eV": 9.05, "direct_absorption_at_589_nm_per_μm": 0, "efficiency_of_an_ideal_solar_cell_0.5_μm_thick_by_direct_absorption_percent": 0.0}, "structure": {"cell": {"a": 3.538, "b": 6.165, "c": 7.375}, "sites": [["Zn", "2a", 0, 0, 0], ["Al", "2c", 0.5, 0.5, 0], ["F", "2d", 0.5, 0, 0.5], ["F", "4h", 0, 0.2946, 0.5], ["F", "4i", 0, 0, 0.2572]], "relaxed_in": "r²SCAN", "starting_structure": "a calculated one, made by putting other elements into a structure from the Materials Project or the Crystallography Open Database and relaxing it with the learned potential PET-OMat"}, "ground_state": {"method": "r²SCAN", "program": "dft", "energy_above_hull_meV_per_atom": 43, "magnetic_order": "none"}, "notes_on_the_results": {"notes": ["Every transition is moved up by 1.58 eV, which makes the least direct gap 8.02 eV, as in HSE06. The band gap in HSE06 is 7.96 eV, and without phonons nothing is absorbed between the two.", "The transition across r²SCAN's least direct gap, at Γ, is forbidden or nearly so: its Kane energy 2|p|²/m is under 0.01 eV. The first transition at that point whose mean Kane energy is 1 eV or more lies 0.56 eV higher.", "Direct absorption that is under 1 per μm, but can still matter in a thick piece, begins at the least direct gap of 8.02 eV.", "Some polarisation reaches 1 per μm at 8.47 eV, and at 8.66 eV all of them do, a spread of 0.20 eV. By axis, it is first reached at 8.47 eV along a, 8.54 eV along b and 8.66 eV along c.", "Up to 15 eV, the mean ε₂, smoothed, has peaks of 0.84 at 10.4 eV and 1.3 at 14.1 eV."]}, "run_times": {"this_property": ["HSE06 single point with band energies (7 atoms, 81 k-points, bands at 5 k-points): 15 s on 16 vCPUs (AMD EPYC).", "r²SCAN single point with independent-particle optics, 2 runs (7 atoms, 256 k-points): 6 s (1 k-point for the optics, 14 empty bands) and 95 s (21 empty bands) on 4 vCPUs (AMD EPYC).", "Together these used 11 vCPU-minutes."]}}